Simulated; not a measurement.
{"material": "VSb₂ on 4H-SiC(0001)", "family": "contacts to silicon carbide", "design": {"semiconductor": "4H-SiC", "face": "(0001)", "contact": "VSb2"}, "name": "VSb₂ on 4H-SiC(0001)", "semiconductor": "4H-SiC", "semiconductor_face": "(0001)", "contact": "VSb2", "contact_structure": "relaxed from COD 8100157", "contact_space_group": "I4/mcm", "spin": "none, so any magnetic order is left out", "terminating_element": null, "segregated_element": null, "method": "Periodic cells of alternating semiconductor and contact, each with two interfaces and its own orientation of the contact, which takes the strain. The learned potential PET-MAD chose each cell's endings and arrangement. Our DFT code then relaxed all but the semiconductor's middle in r²SCAN (PAW, 480 eV). A barrier joins r²SCAN's Fermi level to the bulk's HSE06 band edges through the electrostatic potential in that middle, with spin–orbit coupling in the valence edge. It is the named face's, and the interface energy is the mean of that face's and the opposite one's. The interface energy is against the bulk semiconductor and the strained contact, whose strain energy is the learned potential's, at the chemical potentials given, which are in the middle of any range that is left free, and against the pure element for any added atoms. That with no reservoir has each cell at the potentials that favour it least, of those that the two crystals allow. A relaxation has settled once its forces are under 0.12 eV/Å and the next step promises under 0.03 eV, or once they are under 0.35 eV/Å and two steps have gained under 0.03 eV.", "check_against_measurements": {"summary": "This method failed its comparison with measurements on such contacts. Against 8 published barriers of cleanly laid or reacted contacts on bare 6H-SiC, it was 0.39 eV off (root mean square), and 0.18 eV too high on average. Seven more, on oxygen-covered 3C-SiC, were 0.71 eV too low. Over all 15, the difference between two contacts was 0.51 eV off, which is worse than the 0.41 eV of predicting none, and had the right sign in only 12 of 23 pairs that differ by 0.2 eV or more. Most compounds, and interface energies, are unchecked. The calculated gaps are 0.11 to 0.14 eV under the measured ones in Hara's thesis (Kyoto University). So these values are this method's, and aren't known to be a real contact's.", "properties": {}}, "notes": ["on this polar face the barrier is rough, as the potential's slope in the semiconductor's middle is followed in a straight line to the face", "every interface is clean and at 0 K; the search lets the outer 3 to 4 Å of each crystal mix, which for a reactive metal can take up most or all of the contact, as that may be only 11 Å thick", "the search is short and can miss the lowest arrangement, and the barriers have no image lowering or band bending", "the k-mesh is shifted to leave out the zone's centre, so states at a band's very edge aren't sampled; a negative barrier means that the Fermi level lies in the band, and its size is rough", "VASP supplied the band edges' small steps from the k-mesh to the true extrema, and the spin–orbit shift", "the search could add or remove outer atoms, so the element that meets the contact needn't be the one that usually ends this face"], "electron_barrier_eV": 1.1, "hole_barrier_eV": 2.04, "hse06_band_gap_eV": 3.14, "interface_energy_J_per_m2": 1.51, "interface_energy_with_no_reservoir_J_per_m2": 1.75, "values_are": "means over the cells", "cells_without_a_result": 0, "barrier_standard_error_eV": 0.32, "barrier_standard_error_is": "from these cells' scatter", "chemical_potentials_against_the_elements_eV": {"Si": -0.36, "C": -0.36, "V": -0.09, "Sb": -0.04}, "cells": [{"contact_face": "(110)", "contact_strains_percent": [-0.7, -4.5], "area_angstrom2": 24.6, "formula": "C27Sb14Si29V7", "electron_barrier_eV": 0.78, "hole_barrier_eV": 2.35, "interface_energy_J_per_m2": 1.18, "rough_electron_barrier_at_the_opposite_face_eV": 2.13, "k_mesh": [6, 6, 1], "largest_force_eV_per_angstrom": 0.086, "relaxation_settled": true, "thickest_mixed_layer_angstrom": 0.0, "contact_atoms": 21, "contact_atoms_over_3.6_angstrom_from_the_semiconductors": 14, "structure_from_the_learned_potential": {"lattice_angstrom": [[0.0, 5.327, 0.0], [-4.614, -2.664, 0.0], [-0.395, -2.208, 42.534]], "species": ["Sb", "Sb", "V", "V", "V", "Sb", "Si", "Si", "C", "C", "C", "Si", "Si", "Si", "C", "C", "C", "Si", "Si", "Si", "C", "C", "C", "Si", "Si", "Si", "C", "C", "C", "Si", "Si", "Si", "C", "C", "C", "Si", "Si", "Si", "C", "C", "C", "Si", "Si", "Si", "C", "C", "C", "Si", "Si", "Si", "C", "C", "C", "Si", "Si", "Si", "C", "C", "C", "Si", "Si", "Si", "Sb", "Sb", "Sb", "Sb", "Sb", "Sb", "V", "V", "Sb", "Sb", "Sb", "Sb", "V", "V", "Sb"], "cartesian_positions_angstrom": [[-4.622, 2.661, -16.352], [-1.524, 2.663, -16.353], [-3.078, 2.658, -14.136], [-0.765, 3.99, -14.101], [-0.771, 1.331, -14.102], [-3.073, -0.006, -14.07], [-1.541, 2.661, -12.192], [-4.618, -2.664, -12.192], [-1.543, 2.662, -10.356], [-4.616, 2.663, -10.357], [-3.079, -0.002, -10.347], [-3.079, 1.718, -9.787], [-1.59, -0.861, -9.789], [-4.568, -0.861, -9.788], [-3.078, 1.778, -7.872], [-1.534, 4.434, -7.873], [-0.007, 1.77, -7.873], [-3.077, 3.551, -7.254], [-4.613, 0.884, -7.252], [-1.541, 0.884, -7.253], [-1.538, 0.887, -5.348], [-3.076, -1.776, -5.349], [-4.613, 0.887, -5.347], [-4.614, -0.89, -4.733], [-1.538, 4.438, -4.733], [-3.076, 1.775, -4.733], [-4.614, -0.888, -2.836], [-1.538, 4.44, -2.836], [-3.076, 1.776, -2.836], [-3.076, 0.0, -2.205], [0.0, 0.0, -2.205], [-1.538, 2.664, -2.205], [-3.076, 0.0, -0.312], [0.0, 0.0, -0.312], [-1.538, 2.664, -0.312], [-4.614, -0.888, 0.312], [-1.538, 4.44, 0.312], [-3.076, 1.776, 0.312], [-4.614, -0.888, 2.199], [-1.538, 4.44, 2.199], [-3.076, 1.776, 2.199], [-1.538, 0.888, 2.83], [-3.076, -1.776, 2.83], [-4.614, 0.888, 2.83], [-1.538, 0.889, 4.73], [-3.075, -1.774, 4.73], [-4.613, 0.89, 4.73], [-4.613, -0.887, 5.346], [-1.537, 4.441, 5.347], [-3.075, 1.777, 5.346], [-3.076, 1.777, 7.244], [-4.614, -0.886, 7.244], [-1.538, 4.441, 7.246], [-1.538, 2.664, 7.866], [-4.614, 2.666, 7.865], [-3.077, 0.002, 7.866], [-4.614, 2.666, 9.774], [-3.077, 0.002, 9.775], [-1.539, 2.664, 9.776], [-1.538, 4.441, 10.391], [-4.613, -0.887, 10.396], [-3.076, 1.778, 10.397], [-1.531, 4.442, 13.004], [-4.609, -0.886, 13.019], [-3.068, 1.778, 13.024], [-1.959, 0.458, 16.74], [-0.371, 3.121, 16.744], [-3.468, 3.122, 18.05], [-1.164, 4.455, 19.162], [-1.165, 1.783, 19.161], [-3.47, 0.458, 19.958], [-0.295, 0.456, 21.476], [-2.025, 3.12, 21.473], [-3.47, 0.457, 22.952], [-1.164, 1.785, 23.81], [-1.166, 4.446, 23.809], [-3.47, 3.118, 24.778]]}, "structure_relaxed_in_r2scan": {"lattice_angstrom": [[0.0, 5.327, 0.0], [-4.614, -2.664, 0.0], [-0.387, -2.199, 42.516]], "species": ["Sb", "Sb", "V", "V", "V", "Sb", "Si", "Si", "C", "C", "C", "Si", "Si", "Si", "C", "C", "C", "Si", "Si", "Si", "C", "C", "C", "Si", "Si", "Si", "C", "C", "C", "Si", "Si", "Si", "C", "C", "C", "Si", "Si", "Si", "C", "C", "C", "Si", "Si", "Si", "C", "C", "C", "Si", "Si", "Si", "C", "C", "C", "Si", "Si", "Si", "C", "C", "C", "Si", "Si", "Si", "Sb", "Sb", "Sb", "Sb", "Sb", "Sb", "V", "V", "Sb", "Sb", "Sb", "Sb", "V", "V", "Sb"], "cartesian_positions_angstrom": [[-4.586, 2.65, -16.31], [-1.569, 2.674, -16.312], [-3.076, 2.654, -14.049], [-0.771, 3.991, -14.047], [-0.773, 1.33, -14.057], [-3.078, -0.007, -13.468], [-1.56, 2.646, -12.179], [-4.595, -2.653, -12.18], [-1.54, 2.66, -10.349], [-4.616, 2.663, -10.349], [-3.078, -0.001, -10.419], [-3.078, 1.73, -9.78], [-1.578, -0.868, -9.784], [-4.577, -0.867, -9.78], [-3.077, 1.773, -7.876], [-1.54, 4.439, -7.878], [0.0, 1.775, -7.877], [-3.076, 3.55, -7.254], [-4.615, 0.887, -7.254], [-1.538, 0.887, -7.254], [-1.54, 0.886, -5.349], [-3.077, -1.776, -5.349], [-4.615, 0.886, -5.349], [-4.616, -0.89, -4.733], [-1.539, 4.438, -4.733], [-3.077, 1.775, -4.733], [-4.614, -0.888, -2.836], [-1.538, 4.44, -2.836], [-3.076, 1.776, -2.836], [-3.076, 0.0, -2.205], [0.0, 0.0, -2.205], [-1.538, 2.664, -2.205], [-3.076, 0.0, -0.312], [0.0, 0.0, -0.312], [-1.538, 2.664, -0.312], [-4.614, -0.888, 0.312], [-1.538, 4.44, 0.312], [-3.076, 1.776, 0.312], [-4.614, -0.888, 2.199], [-1.538, 4.44, 2.199], [-3.076, 1.776, 2.199], [-1.538, 0.888, 2.83], [-3.076, -1.776, 2.83], [-4.614, 0.888, 2.83], [-1.538, 0.887, 4.729], [-3.075, -1.776, 4.729], [-4.613, 0.886, 4.729], [-4.613, -0.889, 5.347], [-1.537, 4.439, 5.347], [-3.076, 1.775, 5.347], [-3.075, 1.773, 7.241], [-4.613, -0.89, 7.242], [-1.537, 4.437, 7.242], [-1.538, 2.66, 7.867], [-4.612, 2.661, 7.867], [-3.075, -0.003, 7.867], [-4.612, 2.661, 9.772], [-3.075, -0.002, 9.772], [-1.538, 2.66, 9.771], [-1.537, 4.436, 10.391], [-4.613, -0.891, 10.392], [-3.075, 1.773, 10.394], [-1.54, 4.437, 13.015], [-4.617, -0.891, 13.022], [-3.077, 1.773, 13.028], [-1.954, 0.465, 16.796], [-0.363, 3.135, 16.799], [-3.461, 3.13, 18.018], [-1.158, 4.469, 19.206], [-1.158, 1.787, 19.202], [-3.47, 0.465, 19.967], [-0.271, 0.459, 21.493], [-2.042, 3.131, 21.487], [-3.463, 0.464, 22.944], [-1.157, 1.797, 23.783], [-1.158, 4.456, 23.805], [-3.466, 3.126, 24.842]]}}, {"contact_face": "(112)", "contact_strains_percent": [-0.7, -1.7], "area_angstrom2": 49.2, "formula": "C54Sb19Si58V10", "electron_barrier_eV": 1.41, "hole_barrier_eV": 1.72, "interface_energy_J_per_m2": 1.84, "rough_electron_barrier_at_the_opposite_face_eV": 1.79, "k_mesh": [6, 4, 1], "largest_force_eV_per_angstrom": 0.134, "relaxation_settled": true, "thickest_mixed_layer_angstrom": 0.0, "contact_atoms": 29, "contact_atoms_over_3.6_angstrom_from_the_semiconductors": 16, "structure_from_the_learned_potential": {"lattice_angstrom": [[0.0, 5.327, 0.0], [-9.227, 0.0, 0.0], [-3.736, 1.873, 36.632]], "species": ["V", "V", "Sb", "Sb", "Sb", "Sb", "V", "V", "Sb", "Sb", "Si", "Si", "Si", "C", "C", "C", "C", "C", "C", "Si", "Si", "Si", "Si", "Si", "Si", "C", "C", "C", "C", "C", "C", "Si", "Si", "Si", "Si", "Si", "Si", "C", "C", "C", "C", "C", "C", "Si", "Si", "Si", "Si", "Si", "Si", "C", "C", "C", "C", "C", "C", "Si", "Si", "Si", "Si", "Si", "Si", "C", "C", "C", "C", "C", "C", "Si", "Si", "Si", "Si", "Si", "Si", "C", "C", "C", "C", "C", "C", "Si", "Si", "Si", "Si", "Si", "Si", "C", "C", "C", "C", "C", "C", "Si", "Si", "Si", "Si", "Si", "Si", "C", "C", "C", "C", "C", "C", "Si", "Si", "Si", "Si", "Si", "Si", "C", "C", "C", "C", "C", "C", "Si", "Si", "Si", "Si", "Si", "Si", "Si", "Sb", "Sb", "Sb", "V", "V", "Sb", "Sb", "Sb", "Sb", "V", "V", "Sb", "Sb", "Sb", "Sb", "V", "V", "Sb", "Sb"], "cartesian_positions_angstrom": [[-3.186, 3.993, -15.931], [-7.768, 3.96, -15.916], [-4.04, 1.267, -15.693], [-6.966, 1.259, -15.506], [-0.743, 2.634, -14.966], [-5.762, 4.041, -13.926], [-3.134, 2.902, -13.752], [-7.949, 2.492, -12.834], [-2.783, 0.078, -12.656], [-8.977, 5.239, -12.504], [-1.212, 2.657, -12.204], [-6.31, 0.522, -12.188], [-4.814, 2.298, -12.178], [-7.707, 2.651, -10.483], [-3.053, 0.013, -10.403], [-6.17, 0.02, -10.377], [-1.52, 2.656, -10.345], [-4.648, 2.658, -10.351], [-9.215, 5.318, -10.313], [-4.614, 4.459, -9.824], [-7.687, 4.392, -9.79], [-3.074, 1.781, -9.775], [-9.189, 1.777, -9.764], [-1.528, 4.444, -9.756], [-6.211, 1.8, -9.74], [-4.612, 4.443, -7.91], [-3.078, 1.775, -7.884], [-7.683, 4.427, -7.88], [-1.539, 4.438, -7.869], [-9.222, 1.774, -7.868], [-6.165, 1.777, -7.86], [-3.08, 3.553, -7.252], [-4.618, 0.886, -7.254], [-1.535, 0.89, -7.245], [-9.221, 3.548, -7.243], [-6.149, 3.554, -7.246], [-7.693, 0.877, -7.239], [-9.227, 3.552, -5.347], [-1.54, 0.889, -5.349], [-6.149, 3.553, -5.349], [-7.69, 0.884, -5.345], [-3.079, 3.552, -5.354], [-4.614, 0.886, -5.355], [-7.689, 4.438, -4.724], [-9.228, 1.775, -4.726], [-4.614, 4.44, -4.726], [-6.151, 1.774, -4.728], [-1.539, 4.439, -4.728], [-3.078, 1.776, -4.728], [-7.69, 4.44, -2.836], [-9.227, 1.776, -2.836], [-4.614, 4.44, -2.836], [-6.152, 1.776, -2.836], [-1.538, 4.44, -2.836], [-3.076, 1.776, -2.836], [-6.152, 5.327, -2.205], [-7.69, 2.664, -2.205], [-3.076, 5.327, -2.205], [-4.614, 2.664, -2.205], [0.0, 0.0, -2.205], [-1.538, 2.664, -2.205], [-6.152, 5.327, -0.312], [-7.69, 2.664, -0.312], [-3.076, 5.327, -0.312], [-4.614, 2.664, -0.312], [0.0, 0.0, -0.312], [-1.538, 2.664, -0.312], [-7.69, 4.44, 0.312], [-9.227, 1.776, 0.312], [-4.614, 4.44, 0.312], [-6.152, 1.776, 0.312], [-1.538, 4.44, 0.312], [-3.076, 1.776, 0.312], [-7.69, 4.44, 2.199], [-9.227, 1.776, 2.199], [-4.614, 4.44, 2.199], [-6.152, 1.776, 2.199], [-1.538, 4.44, 2.199], [-3.076, 1.776, 2.199], [-9.227, 3.552, 2.83], [-1.538, 0.888, 2.83], [-6.152, 3.552, 2.83], [-7.69, 0.888, 2.83], [-3.076, 3.552, 2.83], [-4.614, 0.888, 2.83], [-9.227, 3.548, 4.731], [-1.534, 0.887, 4.731], [-6.152, 3.554, 4.727], [-7.692, 0.887, 4.731], [-3.074, 3.554, 4.727], [-4.613, 0.894, 4.727], [-7.692, 4.437, 5.349], [-9.227, 1.773, 5.362], [-4.613, 4.445, 5.34], [-6.156, 1.779, 5.344], [-1.534, 4.437, 5.349], [-3.07, 1.779, 5.344], [-4.612, 4.453, 7.23], [-1.532, 4.436, 7.242], [-7.694, 4.436, 7.241], [-3.066, 1.783, 7.238], [-6.161, 1.783, 7.237], [-9.227, 1.767, 7.271], [-4.614, 2.672, 7.831], [-3.062, 5.332, 7.856], [-6.164, 5.332, 7.855], [-7.694, 2.673, 7.886], [-1.534, 2.673, 7.886], [-9.226, 5.306, 7.897], [-4.615, 2.681, 9.714], [-6.175, 0.01, 9.745], [-3.053, 0.01, 9.748], [-9.227, 5.277, 9.798], [-7.7, 2.677, 9.813], [-1.532, 2.676, 9.813], [-4.614, 4.472, 10.3], [-3.089, 1.787, 10.338], [-6.141, 1.787, 10.335], [-9.229, 1.733, 10.36], [-7.66, 4.446, 10.544], [-1.565, 4.445, 10.538], [-4.618, 4.581, 12.61], [-9.245, 0.788, 12.815], [-3.153, 1.971, 12.926], [-6.093, 1.977, 12.918], [-2.312, 4.63, 13.603], [-6.943, 4.642, 13.575], [-9.23, 3.239, 14.24], [-4.626, 4.685, 15.282], [-7.779, 0.709, 15.919], [-1.466, 0.713, 15.94], [-6.97, 3.359, 16.084], [-2.276, 3.362, 16.055], [-4.613, 1.922, 16.658], [-9.252, 3.355, 17.71], [-6.049, 4.591, 18.423], [-3.156, 4.548, 18.427], [-2.338, 1.884, 18.46], [-6.906, 1.956, 18.365], [-9.231, 0.487, 19.192], [-4.583, 1.941, 20.238]]}, "structure_relaxed_in_r2scan": {"lattice_angstrom": [[0.0, 5.327, 0.0], [-9.227, 0.0, 0.0], [-3.678, 2.005, 36.628]], "species": ["V", "V", "Sb", "Sb", "Sb", "Sb", "V", "V", "Sb", "Sb", "Si", "Si", "Si", "C", "C", "C", "C", "C", "C", "Si", "Si", "Si", "Si", "Si", "Si", "C", "C", "C", "C", "C", "C", "Si", "Si", "Si", "Si", "Si", "Si", "C", "C", "C", "C", "C", "C", "Si", "Si", "Si", "Si", "Si", "Si", "C", "C", "C", "C", "C", "C", "Si", "Si", "Si", "Si", "Si", "Si", "C", "C", "C", "C", "C", "C", "Si", "Si", "Si", "Si", "Si", "Si", "C", "C", "C", "C", "C", "C", "Si", "Si", "Si", "Si", "Si", "Si", "C", "C", "C", "C", "C", "C", "Si", "Si", "Si", "Si", "Si", "Si", "C", "C", "C", "C", "C", "C", "Si", "Si", "Si", "Si", "Si", "Si", "C", "C", "C", "C", "C", "C", "Si", "Si", "Si", "Si", "Si", "Si", "Si", "Sb", "Sb", "Sb", "V", "V", "Sb", "Sb", "Sb", "Sb", "V", "V", "Sb", "Sb", "Sb", "Sb", "V", "V", "Sb", "Sb"], "cartesian_positions_angstrom": [[-3.255, 3.966, -15.952], [-7.835, 3.931, -15.944], [-4.131, 1.27, -15.725], [-7.051, 1.228, -15.568], [-0.833, 2.691, -15.022], [-5.754, 4.031, -13.951], [-3.146, 2.787, -13.747], [-7.961, 2.513, -12.834], [-2.808, 0.047, -12.65], [-9.018, 5.274, -12.482], [-1.228, 2.652, -12.197], [-6.324, 0.519, -12.201], [-4.827, 2.315, -12.157], [-7.695, 2.659, -10.476], [-3.043, 0.011, -10.405], [-6.164, 0.026, -10.385], [-1.511, 2.663, -10.351], [-4.644, 2.659, -10.343], [-9.204, 5.328, -10.307], [-4.609, 4.461, -9.818], [-7.68, 4.403, -9.784], [-3.066, 1.781, -9.772], [-9.18, 1.786, -9.759], [-1.517, 4.448, -9.75], [-6.203, 1.799, -9.73], [-4.61, 4.447, -7.906], [-3.073, 1.779, -7.882], [-7.678, 4.431, -7.876], [-1.533, 4.441, -7.865], [-9.216, 1.778, -7.863], [-6.161, 1.778, -7.853], [-3.077, 3.557, -7.253], [-4.612, 0.888, -7.253], [-1.532, 0.892, -7.245], [-9.216, 3.55, -7.24], [-6.145, 3.556, -7.244], [-7.69, 0.88, -7.235], [-9.224, 3.553, -5.345], [-1.537, 0.89, -5.349], [-6.146, 3.554, -5.348], [-7.688, 0.885, -5.342], [-3.076, 3.552, -5.354], [-4.611, 0.886, -5.354], [-7.686, 4.439, -4.723], [-9.226, 1.776, -4.725], [-4.611, 4.44, -4.726], [-6.149, 1.776, -4.727], [-1.537, 4.44, -4.727], [-3.075, 1.777, -4.728], [-7.69, 4.44, -2.836], [-9.227, 1.776, -2.836], [-4.614, 4.44, -2.836], [-6.152, 1.776, -2.836], [-1.538, 4.44, -2.836], [-3.076, 1.776, -2.836], [-6.152, 5.327, -2.205], [-7.69, 2.664, -2.205], [-3.076, 5.327, -2.205], [-4.614, 2.664, -2.205], [0.0, 0.0, -2.205], [-1.538, 2.664, -2.205], [-6.152, 5.327, -0.312], [-7.69, 2.664, -0.312], [-3.076, 5.327, -0.312], [-4.614, 2.664, -0.312], [0.0, 0.0, -0.312], [-1.538, 2.664, -0.312], [-7.69, 4.44, 0.312], [-9.227, 1.776, 0.312], [-4.614, 4.44, 0.312], [-6.152, 1.776, 0.312], [-1.538, 4.44, 0.312], [-3.076, 1.776, 0.312], [-7.69, 4.44, 2.199], [-9.227, 1.776, 2.199], [-4.614, 4.44, 2.199], [-6.152, 1.776, 2.199], [-1.538, 4.44, 2.199], [-3.076, 1.776, 2.199], [-9.227, 3.552, 2.83], [-1.538, 0.888, 2.83], [-6.152, 3.552, 2.83], [-7.69, 0.888, 2.83], [-3.076, 3.552, 2.83], [-4.614, 0.888, 2.83], [-9.228, 3.546, 4.727], [-1.536, 0.884, 4.728], [-6.152, 3.551, 4.724], [-7.692, 0.884, 4.728], [-3.076, 3.55, 4.724], [-4.614, 0.89, 4.727], [-7.691, 4.434, 5.347], [-9.228, 1.772, 5.358], [-4.614, 4.441, 5.343], [-6.157, 1.776, 5.346], [-1.537, 4.434, 5.348], [-3.072, 1.775, 5.346], [-4.615, 4.443, 7.232], [-1.537, 4.432, 7.237], [-7.693, 4.431, 7.236], [-3.068, 1.775, 7.238], [-6.161, 1.776, 7.238], [-9.229, 1.767, 7.26], [-4.614, 2.662, 7.836], [-3.065, 5.324, 7.861], [-6.165, 5.325, 7.86], [-7.696, 2.668, 7.886], [-1.534, 2.668, 7.886], [-9.228, 5.305, 7.881], [-4.615, 2.671, 9.724], [-6.169, 0.003, 9.758], [-3.062, 0.003, 9.76], [-9.23, 5.282, 9.768], [-7.699, 2.666, 9.812], [-1.532, 2.666, 9.813], [-4.616, 4.456, 10.307], [-3.084, 1.781, 10.35], [-6.146, 1.782, 10.35], [-9.229, 1.72, 10.368], [-7.678, 4.444, 10.519], [-1.553, 4.443, 10.52], [-4.621, 4.509, 12.627], [-9.225, 0.708, 12.817], [-3.14, 1.934, 12.944], [-6.094, 1.931, 12.94], [-2.308, 4.625, 13.692], [-6.927, 4.622, 13.705], [-9.23, 3.19, 14.251], [-4.62, 4.669, 15.295], [-7.781, 0.742, 15.952], [-1.457, 0.722, 15.956], [-6.955, 3.386, 16.109], [-2.289, 3.372, 16.084], [-4.621, 1.927, 16.688], [-9.245, 3.435, 17.669], [-6.042, 4.659, 18.421], [-3.178, 4.654, 18.406], [-2.331, 1.973, 18.447], [-6.919, 2.003, 18.434], [-9.25, 0.565, 19.176], [-4.591, 2.089, 20.204]]}}], "notes_on_the_results": {"notes": ["the search could add or remove atoms at the chemical potentials given, as if from a reservoir, and the interface energy includes what that gained; had the two crystals been their only source, with pure elements left over, the same cells would give 1.75 J/m², or less if those elements reacted in turn"]}, "run_times": ["structure search with the learned potential PET-MAD, 4 runs (77 to 163 atoms): 319 to 915 s each on 16 vCPUs (AMD EPYC, Intel Xeon).", "r²SCAN relaxation in our DFT code, 2 runs (77 to 141 atoms): 117 to 422 s each on 16 vCPUs (AMD EPYC, Intel Xeon).", "r²SCAN single point in our DFT code (77 atoms): 322 s on 16 vCPUs (Intel Xeon).", "r²SCAN single point in our DFT code (141 atoms): 136 s on 16 vCPUs (AMD EPYC)."]}